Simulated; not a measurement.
{"formula": "Y2C3", "space_group": "I-43d", "property": "dilute substitutional solute", "of": {"solute": "Al"}, "method": {"name": "r²SCAN supercell, relaxed in a fixed cell and corrected for its strain", "program": "dft", "known_error": "In pure non-magnetic metals, plain r²SCAN missed 22 measured heats of solution by 0.13 eV on average and up to 0.5, 32 changes of volume by 0.6 Å³ and up to 3.8, with transition metals' the worst, and 18 bindings with a vacancy by 0.07 eV and up to 0.2, and all three heats at saturation were 0.3 to 0.7 eV too high; no compound was checked."}, "notes": ["One atom of Al took the place of one of Y or C in a supercell of 80 atoms that repeats every 11.7 Å, and the atoms were relaxed in the fixed cell. Each of two unlike sites was calculated."], "caution": "Some of these results are doubtful; see the notes after them.", "structure": {"cell": {"a": 8.243}, "sites": [["Y", "16c", 0.0501, 0.0501, 0.0501], ["C", "24d", 0.2944, 0, 0.25]], "relaxed_in": "r²SCAN", "starting_structure": "a calculated one from the Materials Project"}, "values": {"replaces": "Y", "heat_of_solution_from_its_element_eV": 2.06, "chemical_potential_of_the_replaced_atom_for_that_heat_from_its_element_eV": -0.68, "heat_of_solution_at_saturation_eV": 2.69, "change_of_volume_Å3_per_solute_atom": 2.2, "strongest_binding_with_a_neighbouring_vacancy_that_is_not_rare_at_that_chemical_potential_eV": 0.72, "that_vacancy_is_of": "C"}, "ground_state": {"method": "r²SCAN", "program": "dft", "energy_above_hull_meV_per_atom": 70, "magnetic_order": "none"}, "notes_on_the_results": {"notes": ["Its heat of solution on Y is 2.06 eV, counted from fcc Al (space group Fm-3m). By these energies the host lies above a mixture of other phases, and so can't grow in equilibrium. The conditions that those would set stand in for its growth, with a chemical potential, counted from the element at 0 K, of −0.68 eV for Y. The heat would be 2.22 eV on C. At saturation the heat on Y is 2.69 eV, with chemical potentials, counted from the elements at 0 K, of −0.63 eV for Al and −0.68 eV for Y, in equilibrium with solid Y₃C₄ from the Materials Project, solid Y₄C₇ from the Materials Project and solid Y₃AlC₃ from the Materials Project. The higher the heat at saturation, the less dissolves. The host lies 70 meV per atom above its competing phases of other formulas, and is taken as level with them for the chemical potentials, which is a convention: setting them by the host and some of those phases could move a heat by many times that much.", "With the Al on Y, relaxing moves the nearest atoms: 9 C by between 0.22 Å inwards and 0.41 Å outwards. The Al ends 0.55 Å off the site, and as nearest neighbours has 3 C at 2.00 Å. By the cell's stress and the host's bulk modulus, each atom of Al would swell the crystal by 2.2 Å³, or 16% of a mean atom's volume. One Y lies 8.2 Å away, about as far as the supercell reaches, yet its bond to one C, which is 6.5 Å from the defect, goes from 2.63 to 2.50 Å. So the distortion may be that of the defect and its copies together, and a lone one's may differ. The solute is set against the supercell relaxed without it, which lies 0.07 eV under the undistorted crystal. This state has no moments, and no run started with one on the solute.", "On C the Al would change the volume by +15.3 Å³, and has 1 C at 1.85 Å.", "Its binding energy with a vacancy of C at 2.51 Å is 0.72 eV, so they attract. There the Al, which is on Y, moves 0.67 Å towards the empty site, which is 27% of the way. With other neighbours it is 0.72 eV for C at 2.82 Å, 0.25 eV for Y at 3.57 Å, 0.09 eV for Y at 3.57 Å and 0.09 eV for Y at 3.76 Å, and no more for the rest. Each is counted from the solute and the vacancy in cells of their own, with every cell corrected for its strain. A lone vacancy takes 0.36 eV on C and 2.25 eV on Y, in the growth for which the heat of solution is given. A kind that takes over 0.3 eV more than the cheapest is rare, and its binding doesn't count. Each cell is also set against the host as that relaxes once the cell's defects are undone. Against the undistorted host, the binding of 0.72 eV would be 0.79 eV. In the cell that gives the binding of 0.72 eV, one Y lies 6.5 Å away, about as far as the supercell reaches, yet its bond to one C, which is 4.5 Å from the defect, goes from 2.96 to 3.07 Å. So the distortion may be that of the defect and its copies together, and a lone one's may differ.", "A vacancy of C at 2.51 Å gains 0.72 eV beside the Al, and alone takes only 0.36 eV in the growth for which the heat of solution is given. So by these energies the Al would make its own vacancy, and dissolve more cheaply than the heat of solution says, which is for the lone atom.", "With a vacancy of Y at 3.76 Å, a check fails. One Y lies 5.9 Å away, about as far as the supercell reaches, yet its bond to one C, which is 5.0 Å from the defect, goes from 2.89 to 3.20 Å. So the distortion may be that of the defect and its copies together, and a lone one's may differ. That bears only on the figures for a pair that doesn't count.", "No site between the atoms was calculated. Each cell was relaxed again after the Al, or a lone vacancy's neighbour, had been pushed 0.3 Å off its place, so that no symmetry could hold it. That lowered the cell's energy by 0.07 eV for the pair with a vacancy of Y at 3.76 Å, and the results above are for that form. A lower form may still have been missed. Zero-point motion and the entropy of vibrations are left out."]}, "run_times": {"this_property": ["Choice of a supercell: 3 s on 16 vCPUs (AMD EPYC).", "r²SCAN single point (20 atoms, 500 k-points): 27 s on 4 vCPUs (AMD EPYC).", "r²SCAN single point, 4 runs (5×5×5 k-mesh): from 86 s (79 atoms) to 2.8 min (80 atoms) on 16 vCPUs (AMD EPYC), summing to 8.0 min.", "r²SCAN single point, 2 runs (20 atoms, 500 k-points): 39 to 48 s each on 4 vCPUs (Intel Xeon).", "r²SCAN single point, 24 runs (5×5×5 k-mesh): from 57 s to 4.4 min (both of those: 80 atoms) on 16 vCPUs (AMD EPYC), summing to 68 min.", "r²SCAN relaxation in a fixed cell, 34 runs (16 k-points): from 27 s (80 atoms, 6 steps) to 3.1 min (79 atoms, 15 steps) on 16 vCPUs (AMD EPYC), summing to 42 min.", "r²SCAN relaxation in a fixed cell, 4 runs (16 k-points): from 34 s (80 atoms, 6 steps) to 96 s (79 atoms, 11 steps) on 16 vCPUs (AMD EPYC), summing to 4.0 min.", "Together these used 33 vCPU-hours.", "Its runs, timed or not, include those on the perfect crystal, but not any shared ones behind its elements' energies and its competing phases."]}}